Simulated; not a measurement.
{"formula": "AgAlS2", "space_group": "I-42d", "property": "point defect", "of": {"defect": "interstitial Al"}, "method": {"name": "r²SCAN supercell at one k-point, searched from several starting structures in PBEsol, corrected for its size, and set against HSE06's band edges", "program": "VASP 6.6.1, with our DFT code for the band edges and the permittivity, and pydefect 0.10.1 for the correction", "known_error": "This sort of defect wasn't checked systematically, but donors' levels deeper than 0.1 eV were 0.4 eV from measured ones on average, and anion vacancies' 0.6 eV; formation energies were 0.5 eV off for Schottky and Frenkel pairs, nearly all in halides, and a like calculation of neutral oxygen vacancies was 0.8 eV off."}, "notes": ["Charges from +3 to −3 were calculated, in a supercell of 48 atoms whose images lie 10.4 Å apart. There, at one mean-value k-point, away from Γ, VASP relaxed 38 defect structures with PBEsol, and then, with r²SCAN, the best at each charge that the defect held. A relaxation stops, often at its first step in the second functional, once it is predicted to gain under 4 meV more in the first or 8 meV in the second, and that gain is counted. One that runs out of steps may have up to 50 meV left. The size correction (after Kumagai and Oba) uses a static permittivity of 7.5 to 7.7 by axis.", "The remaining notes are on the crystal's structure and ground state.", "r²SCAN puts Cu's and Ag's filled d levels too high, so such a compound's gap is typically 0.6 to 1.1 eV too narrow, and can close."], "caution": "Some of these results are doubtful; see the notes after them.", "structure": {"cell": {"a": 5.732, "c": 10.34}, "sites": [["Ag", "4a", 0, 0, 0], ["Al", "4b", 0, 0, 0.5], ["S", "8d", 0.2953, 0.25, 0.125]], "relaxed_in": "r²SCAN", "starting_structure": "a measured one from the Crystallography Open Database"}, "values": {"host_band_gap_eV": 3.15, "stable_charges": null, "transition_levels": [{"charges": "+3/+1", "above_valence_band_eV": null, "below_conduction_band_eV": null}, {"charges": "+1/0", "above_valence_band_eV": null, "below_conduction_band_eV": null}, {"charges": "0/-1", "above_valence_band_eV": null, "below_conduction_band_eV": null}], "formation_energy_with_fermi_level_at_valence_band_top_eV": {"+3": -1.05, "+2": 0.74, "+1": 2.33, "0": 4.8, "-1": 7.38, "-2": 11.3}, "formation_energy_with_fermi_level_in_mid_gap_eV": 3.68, "growth_for_these_energies": {"favours_the_defect": "most", "chemical_potentials_from_elements_at_0_K_eV": {"Al": -1.49}, "in_equilibrium_with": ["elemental Ag", "solid Al₂S₃ from the Materials Project"]}, "opposite_growth": {"chemical_potentials_from_elements_at_0_K_eV": {"Al": -3.41}, "in_equilibrium_with": ["solid AgS₂ (structure by analogy)"], "adds_to_formation_energy_eV": 1.92}, "unpaired_electrons": {"+3": 0, "+1": 0, "0": 1, "-1": 0}}, "ground_state": {"method": "r²SCAN", "program": "our DFT code", "energy_above_hull_meV_per_atom": 0, "magnetic_order": "none"}, "notes_on_the_results": {"notes": ["Aligned by the mean electrostatic potential, HSE06's valence-band top lies 0.56 eV below r²SCAN's, and its conduction-band bottom 0.11 eV above r²SCAN's, whose gap is 2.48 eV with the supercell's settings. Unless it is said below, a deep level stays put while those edges move, so its depth changes by that edge's shift.", "A charge between +3 and +1 may be stable too.", "At a charge of +3, it has 4 S at 2.31 Å, and one Ag atom has moved 4.0 Å away from it. At a charge of +1, it has 2 S at 2.35 to 2.41 Å, 2 Ag at 2.70 Å and 1 Al at 2.81 Å, and one Ag atom has moved 1.4 Å away from it. At a charge of 0, with one unpaired electron and 44% of the atoms' spin on one Al and one Ag, it has 2 S at 2.29 to 2.47 Å and 2 Ag at 2.39 to 2.64 Å, and one Ag atom has moved 1.5 Å away from it. At a charge of −1, it has 2 S at 2.31 to 2.47 Å and 2 Ag at 2.41 to 2.46 Å, and one Ag atom has moved 1.6 Å away from it.", "From its element at 0 K, whatever else that would form, it costs 1.49 eV less.", "At a charge of −3 at least one starting structure didn't settle, or rearranged the whole cell, and is left out. At charges of −1, −2 and −3, besides the usual starting structures, three of the structures began with this Al in the void that it takes at a charge of +1. In PBEsol and r²SCAN together, no such starting structure gave a clearly lower state that holds its charge. At −3, r²SCAN relaxed more than one structure, and the first was kept unless another lay over 0.05 eV lower, both with and without the size correction. At charges of +3, +1, −1 and −3, 13 of the structures began with this Al exchanged with a nearby Ag. Low-lying results were relaxed at neighbouring charges too. At least one of those runs didn't settle, or rearranged the whole cell, and is left out. The promising ones were relaxed with r²SCAN too, and were to count only where they lay over 0.05 eV below the best other structure. In VASP's runs with r²SCAN, those led to a lower structure than the rest of the search did, by 0.55 eV at +3 and 0.48 eV at −3. At +3 this Al has taken the place of one Ag, and lies 0.02 Å from that site. So the defect is there really Al on Ag's site, with an interstitial Ag 3.99 Å away. At +3 that Ag has 4 S at 2.60 to 2.77 Å, 2 Ag at 2.71 to 2.81 Å and 1 Al at 2.80 Å. At −3 this Al shares a site with one Ag, 2.44 Å away. No barrier between the forms was calculated, so a higher one may persist, with other levels. Not every stable charge has that form, and a level between two forms holds only in equilibrium, since the atoms have to change places. At +1 two structures with this Al sharing Ag's site are about equally low, so which of them the defect takes is uncertain. Once this Al has the site of one Ag, and that atom lies about 4.2 Å away or more, the two are taken as separate defects, and aren't counted here. Those may together cost less.", "Where this defect's charge is +3 or −2, an atom has left its site, or a carrier lies some way off, so the defect has no clear centre. The size correction's point charge is then put at whichever of several places, among the defect's parts, makes the correction largest. One point charge describes so extended a defect only roughly, so those energies and their levels are less sure.", "With the Fermi level at the valence-band top, the formation energy is 14.75 eV at a charge of −3. By these runs that charge is never stable, and in a larger cell the defect may not keep it.", "With the Fermi level less than 0.35 eV above the valence-band top its energy is below zero, so it would form until it had pushed the Fermi level back.", "The size correction reaches 2.6 eV, so the energy at a charge of +3 is less sure. The charge 0 is stable by only 0.06 eV, which is within this method's error, so it may not be stable at all. Each charge's spin was chosen in PBEsol, at a k-point that splits degenerate levels, so a higher one may be the true one. Only its likeliest places were calculated, so a lower one may have been missed. Only the nearest neighbours are listed, so longer bonds may be left out. HSE06 often makes so wide a gap too narrow, by a few tenths of an eV or, in the widest, by over 2 eV, so levels may lie further from one edge or both than is given, and one just inside the true gap may be missed. The edges' error also passes into the formation energies of charged states, and of those with a shallow or localised carrier.", "At some charges this defect may be lower with a carrier that traps itself beside it, since such a trap wasn't sought at every charge. So the values that this is likeliest to change aren't given, and the others are for the structures that were found."]}, "run_times": {"this_property": ["Our DFT code, r²SCAN single point (8 atoms, 75 k-points): 3 s on 4 vCPUs (AMD EPYC).", "Our DFT code, HSE06 single point with band energies (8 atoms, 75 k-points, bands at 2 k-points): 19 s on 16 vCPUs (AMD EPYC).", "Our DFT code, r²SCAN single point with band energies (8 atoms, 5×5×5 k-mesh, bands at 4 k-points): 4 s on 4 vCPUs (AMD EPYC).", "Our DFT code, r²SCAN DFPT Γ-point phonons, permittivity and Born charges with their ground state (8 atoms, 5×5×5 k-mesh, 5×5×5 k-mesh for the density and further k-points of its own for the field's response): 40 s on 16 vCPUs (Intel Xeon).", "pydefect, finite-size charge corrections, 49 runs: 1 to 5 s each on 4 vCPUs, summing to 2.4 min.", "Its runs, timed or not, include those on the perfect crystal, and any on an element, but not those behind its hull of competing phases."]}}